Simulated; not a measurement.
{"formula": "BaBi2SnS6", "space_group": "R3", "property": "band gap", "method": {"name": "HSE06, without phonons or spin–orbit coupling, but for the values that name the coupling", "program": "dft", "known_error": "In our tests on 56 compounds of Tl, Pb or Bi, HSE06 without spin–orbit coupling missed the measured gap by 0.5 eV on average, and was usually too wide."}, "notes": ["HSE06's band edges were sought on its k-mesh, at points where the ground state's bands lie at or near their edges, and where its own levels pointed to a narrower gap. So a place that symmetry doesn't fix is usually taken from those bands, and is only rough.", "The change that spin–orbit coupling makes to the gap is from HSE06 made self-consistent with it.", "In our tests on 16 gaps under 4 eV, HSE06 with the coupling was 0.2 eV narrower than measured on average, and it can be 1 eV narrower in an ionic crystal.", "Coordinates of k are in the reciprocal axes of the conventional cell."], "structure": {"cell": {"a": 7.082, "c": 18.831}, "sites": [["Ba", "3a", 0, 0, 0], ["Bi", "3a", 0, 0, 0.2113], ["Bi", "3a", 0, 0, 0.7272], ["Sn", "3a", 0, 0, 0.5274], ["S", "9b", 0.0311, 0.3449, 0.1231], ["S", "9b", 0.0894, 0.7219, 0.2843]], "relaxed_in": "r²SCAN+rVV10", "starting_structure": "a calculated one from the Alexandria database"}, "values": {"band_gap_eV": 1.44, "gap_type": "indirect", "valence_top_at": "Γ", "conduction_bottom_at": "near k = (0.16, 0.42, 1)", "least_direct_gap_eV": 1.94, "least_direct_gap_at": "near k = (0.58, −0.42, 0.83)", "band_gap_with_spin_orbit_eV": 1.03, "least_direct_gap_with_spin_orbit_eV": 1.27}, "ground_state": {"method": "r²SCAN+rVV10", "program": "dft", "energy_above_hull_meV_per_atom": 112, "band_gap_eV": 1.08, "band_gap_with_spin_orbit_eV": 0.8, "magnetic_order": "none"}, "run_times": {"this_property": ["HSE06 single point with band energies, 2 runs (10 atoms): 19 s (16 k-points, bands at 4 k-points) and 32 s (4×4×4 k-mesh, bands at 3 k-points) on 16 vCPUs (AMD EPYC).", "HSE06+SOC single point with band energies (10 atoms, 16 k-points, bands at 4 k-points): 1.8 min on 16 vCPUs (AMD EPYC).", "Together these used 43 vCPU-minutes."]}}